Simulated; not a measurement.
{"material": "amorphous P₀.₅Si₀.₅O₁.₃₇N₀.₅₉ on GaN", "family": "amorphous insulators on GaN and silicon carbide", "design": {"channel": "GaN", "host": "P", "guest": "Si", "share": 0.5, "nitrogen": 0.3}, "what": "one periodic stack of amorphous P₀.₅Si₀.₅O₁.₃₇N₀.₅₉ and GaN(0001), with two interfaces", "formula": "Ga120H18N147O63P21Si21", "method": "Quenched from the melt with the learned potential PET-MAD, and partly relaxed in r²SCAN with the channel's inner planes held. The barriers use this stack's line-up, HSE06 edges for the channel, and dielectric-dependent PBE0 edges for the vibrating glass. The channel is two mirrored halves, whose backs are capped with hydrogen and face each other across a gap.", "check_against_measurements": {"summary": "Barriers for holes were compared with 18 photoemission values from three groups, mostly of simple oxides on GaN. A change of insulator within one group's values was 0.63 eV off, against 1.03 eV for predicting no change, but among the metal oxides alone it was hardly better than predicting no change. Barriers for electrons failed the same check (1.6 eV off, no better than no change), and oxynitrides, the interface's own dipole and the other properties are unchecked.", "properties": {"barrier for holes": {"bar": "missed, with an error in a change of 0.63 eV, where 0.5 was allowed and predicting no change gives 1.03", "least_change_taken_as_resolved": "0.65 eV"}}, "failed": {"barrier for electrons": "an error in a change of 1.63 eV, against a bar of 0.50 and 1.60 for predicting no change"}}, "known_limit": "Against 12 measured cases on GaN and SiC, ten of this method's conduction edges were within about 0.8 eV, as often high as low. MgO's was about 3 eV too low, and that of an oxide of Al and Ti 1.5 eV too high. So a change in the barrier for electrons between insulators was no better than predicting none.", "caveats": ["By our own rule, a cell is partly crystallised if its cations' strongest Bragg peak is over half a perfect crystal's. Glassy ones have 0.15 to 0.4 of it, and some lie between.", "The hybrid's gaps of these glasses can miss those of real films by about 2 eV either way. Silica's is 9.9 eV against a measured 8.9 (Afanas'ev and Stesmans, 2000), and MgO's barriers on GaN are 2.3 eV for holes and 0.1 for electrons, against a measured 1.2 and 2.8 (Supardan and colleagues, 2019)."], "against_photoemission": "This very pair wasn't compared. In the check's SiO₂ on GaN, the barrier for holes is within 0.1 eV of the median of 2 series of measurements (whose values span 1.2 eV). Nitrogen moves the valence edge, and this design may miss by another amount.", "quench_ps": 13.8, "partly_crystallised": false, "strongest_bragg_peak_of_the_cations": 0.265, "barriers_ev": {"electrons": null, "holes": null}, "r2scan_gap_at_one_k_point_ev": 0.042, "largest_force_left_ev_angstrom": 0.063, "structure_from_learned_potential": {"lattice_angstrom": [[9.567, 5.524, 0.0], [-9.567, 5.524, 0.0], [0.0, 0.0, 47.344]], "sites_fractional": [["Ga", 0.0033, 0.5012, 0.5894], ["Ga", 0.1603, 0.8305, 0.593], ["Ga", 0.9862, 0.9936, 0.5908], ["Ga", 0.1605, 0.3291, 0.5921], ["Ga", 0.3326, 0.6682, 0.5908], ["Ga", 0.3269, 0.1659, 0.5986], ["Ga", 0.4991, 0.5022, 0.5867], ["Ga", 0.6615, 0.832, 0.5927], ["Ga", 0.4943, 0.0096, 0.5933], ["Ga", 0.6736, 0.3351, 0.5954], ["Ga", 0.8368, 0.6706, 0.5969], ["Ga", 0.8288, 0.1656, 0.5937], ["N", 0.1687, 0.6708, 0.5773], ["N", 0.3237, 0.0024, 0.58], ["N", 0.1619, 0.1618, 0.5806], ["N", 0.3306, 0.496, 0.5771], ["N", 0.4979, 0.8406, 0.5797], ["N", 0.4987, 0.3309, 0.5833], ["N", 0.6691, 0.6657, 0.5786], ["N", 0.8224, 0.9997, 0.5775], ["N", 0.6628, 0.1694, 0.5788], ["N", 0.834, 0.5048, 0.5801], ["N", 0.9954, 0.8314, 0.5786], ["N", 0.9971, 0.3301, 0.5775], ["Ga", 0.1672, 0.6679, 0.5371], ["Ga", 0.3314, 0.0002, 0.5387], ["Ga", 0.1666, 0.1657, 0.5387], ["Ga", 0.3317, 0.4993, 0.5365], ["Ga", 0.5005, 0.8353, 0.5382], ["Ga", 0.4997, 0.3303, 0.5386], ["Ga", 0.6696, 0.6683, 0.5374], ["Ga", 0.8317, 0.0007, 0.5374], ["Ga", 0.6668, 0.1669, 0.5382], ["Ga", 0.8329, 0.5015, 0.5386], ["Ga", 0.9993, 0.8323, 0.538], ["Ga", 0.9992, 0.332, 0.5373], ["N", 0.0, 0.5, 0.5243], ["N", 0.1667, 0.8333, 0.5243], ["N", 0.0, 0.0, 0.5243], ["N", 0.1667, 0.3333, 0.5243], ["N", 0.3333, 0.6667, 0.5243], ["N", 0.3333, 0.1667, 0.5243], ["N", 0.5, 0.5, 0.5243], ["N", 0.6667, 0.8333, 0.5243], ["N", 0.5, 0.0, 0.5243], ["N", 0.6667, 0.3333, 0.5243], ["N", 0.8333, 0.6667, 0.5243], ["N", 0.8333, 0.1667, 0.5243], ["Ga", 0.0, 0.5, 0.4829], ["Ga", 0.1667, 0.8333, 0.4829], ["Ga", 0.0, 0.0, 0.4829], ["Ga", 0.1667, 0.3333, 0.4829], ["Ga", 0.3333, 0.6667, 0.4829], ["Ga", 0.3333, 0.1667, 0.4829], ["Ga", 0.5, 0.5, 0.4829], ["Ga", 0.6667, 0.8333, 0.4829], ["Ga", 0.5, 0.0, 0.4829], ["Ga", 0.6667, 0.3333, 0.4829], ["Ga", 0.8333, 0.6667, 0.4829], ["Ga", 0.8333, 0.1667, 0.4829], ["N", 0.1667, 0.6667, 0.4694], ["N", 0.3333, 1.0, 0.4694], ["N", 0.1667, 0.1667, 0.4694], ["N", 0.3333, 0.5, 0.4694], ["N", 0.5, 0.8333, 0.4694], ["N", 0.5, 0.3333, 0.4694], ["N", 0.6667, 0.6667, 0.4694], ["N", 0.8333, 1.0, 0.4694], ["N", 0.6667, 0.1667, 0.4694], ["N", 0.8333, 0.5, 0.4694], ["N", 0.0, 0.8333, 0.4694], ["N", 1.0, 0.3333, 0.4694], ["Ga", 0.1667, 0.6667, 0.4281], ["Ga", 0.3333, 1.0, 0.4281], ["Ga", 0.1667, 0.1667, 0.4281], ["Ga", 0.3333, 0.5, 0.4281], ["Ga", 0.5, 0.8333, 0.4281], ["Ga", 0.5, 0.3333, 0.4281], ["Ga", 0.6667, 0.6667, 0.4281], ["Ga", 0.8333, 1.0, 0.4281], ["Ga", 0.6667, 0.1667, 0.4281], ["Ga", 0.8333, 0.5, 0.4281], ["Ga", 0.0, 0.8333, 0.4281], ["Ga", 1.0, 0.3333, 0.4281], ["N", 0.0, 0.5, 0.4145], ["N", 0.1667, 0.8333, 0.4145], ["N", 0.0, 0.0, 0.4145], ["N", 0.1667, 0.3333, 0.4145], ["N", 0.3333, 0.6667, 0.4145], ["N", 0.3333, 0.1667, 0.4145], ["N", 0.5, 0.5, 0.4145], ["N", 0.6667, 0.8333, 0.4145], ["N", 0.5, 0.0, 0.4145], ["N", 0.6667, 0.3333, 0.4145], ["N", 0.8333, 0.6667, 0.4145], ["N", 0.8333, 0.1667, 0.4145], ["Ga", 0.0, 0.5, 0.3732], ["Ga", 0.1667, 0.8333, 0.3732], ["Ga", 0.0, 0.0, 0.3732], ["Ga", 0.1667, 0.3333, 0.3732], ["Ga", 0.3333, 0.6667, 0.3732], ["Ga", 0.3333, 0.1667, 0.3732], ["Ga", 0.5, 0.5, 0.3732], ["Ga", 0.6667, 0.8333, 0.3732], ["Ga", 0.5, 0.0, 0.3732], ["Ga", 0.6667, 0.3333, 0.3732], ["Ga", 0.8333, 0.6667, 0.3732], ["Ga", 0.8333, 0.1667, 0.3732], ["N", 0.1667, 0.6667, 0.3597], ["N", 0.3333, 1.0, 0.3597], ["N", 0.1667, 0.1667, 0.3597], ["N", 0.3333, 0.5, 0.3597], ["N", 0.5, 0.8333, 0.3597], ["N", 0.5, 0.3333, 0.3597], ["N", 0.6667, 0.6667, 0.3597], ["N", 0.8333, 1.0, 0.3597], ["N", 0.6667, 0.1667, 0.3597], ["N", 0.8333, 0.5, 0.3597], ["N", 0.0, 0.8333, 0.3597], ["N", 1.0, 0.3333, 0.3597], ["H", 0.3333, 1.0, 0.3381], ["H", 0.1667, 0.1667, 0.3381], ["H", 0.3333, 0.5, 0.3381], ["H", 0.5, 0.8333, 0.3381], ["H", 0.6667, 0.6667, 0.3381], ["H", 0.6667, 0.1667, 0.3381], ["H", 0.8333, 0.5, 0.3381], ["H", 0.0, 0.8333, 0.3381], ["H", 1.0, 0.3333, 0.3381], ["Ga", 0.007, 0.504, 0.0037], ["Ga", 0.181, 0.8337, 0.9967], ["Ga", 0.0195, 0.0154, 0.9951], ["Ga", 0.1772, 0.3412, 0.0015], ["Ga", 0.3409, 0.6727, 0.9998], ["Ga", 0.3363, 0.1543, 0.9975], ["Ga", 0.5024, 0.5036, 0.0043], ["Ga", 0.677, 0.8363, 0.0012], ["Ga", 0.5147, 0.0181, 0.9982], ["Ga", 0.6727, 0.3406, 0.0019], ["Ga", 0.8399, 0.6685, 0.9994], ["Ga", 0.8313, 0.1683, 0.0018], ["N", 0.176, 0.6719, 0.0145], ["N", 0.3379, 0.9944, 0.0145], ["N", 0.1774, 0.1736, 0.013], ["N", 0.3372, 0.508, 0.0162], ["N", 0.51, 0.8431, 0.0114], ["N", 0.5003, 0.3332, 0.0128], ["N", 0.6752, 0.6701, 0.0143], ["N", 0.8455, 0.0044, 0.0141], ["N", 0.6723, 0.1773, 0.0157], ["N", 0.8377, 0.5043, 0.0149], ["N", 0.0092, 0.8389, 0.0095], ["N", 0.003, 0.3325, 0.0135], ["Ga", 0.1692, 0.6695, 0.055], ["Ga", 0.3334, 0.9989, 0.0545], ["Ga", 0.1676, 0.1664, 0.054], ["Ga", 0.3329, 0.5011, 0.0561], ["Ga", 0.5011, 0.8353, 0.0539], ["Ga", 0.4987, 0.3315, 0.0546], ["Ga", 0.6688, 0.6679, 0.0553], ["Ga", 0.8362, 0.0007, 0.0546], ["Ga", 0.6665, 0.1671, 0.0558], ["Ga", 0.8333, 0.5007, 0.0555], ["Ga", 0.0024, 0.8354, 0.0527], ["Ga", 0.0002, 0.3325, 0.055], ["N", 0.0, 0.5, 0.0684], ["N", 0.1667, 0.8333, 0.0684], ["N", 0.0, 0.0, 0.0684], ["N", 0.1667, 0.3333, 0.0684], ["N", 0.3333, 0.6667, 0.0684], ["N", 0.3333, 0.1667, 0.0684], ["N", 0.5, 0.5, 0.0684], ["N", 0.6667, 0.8333, 0.0684], ["N", 0.5, 0.0, 0.0684], ["N", 0.6667, 0.3333, 0.0684], ["N", 0.8333, 0.6667, 0.0684], ["N", 0.8333, 0.1667, 0.0684], ["Ga", 0.0, 0.5, 0.1097], ["Ga", 0.1667, 0.8333, 0.1097], ["Ga", 0.0, 0.0, 0.1097], ["Ga", 0.1667, 0.3333, 0.1097], ["Ga", 0.3333, 0.6667, 0.1097], ["Ga", 0.3333, 0.1667, 0.1097], ["Ga", 0.5, 0.5, 0.1097], ["Ga", 0.6667, 0.8333, 0.1097], ["Ga", 0.5, 0.0, 0.1097], ["Ga", 0.6667, 0.3333, 0.1097], ["Ga", 0.8333, 0.6667, 0.1097], ["Ga", 0.8333, 0.1667, 0.1097], ["N", 0.1667, 0.6667, 0.1232], ["N", 0.3333, 1.0, 0.1232], ["N", 0.1667, 0.1667, 0.1232], ["N", 0.3333, 0.5, 0.1232], ["N", 0.5, 0.8333, 0.1232], ["N", 0.5, 0.3333, 0.1232], ["N", 0.6667, 0.6667, 0.1232], ["N", 0.8333, 1.0, 0.1232], ["N", 0.6667, 0.1667, 0.1232], ["N", 0.8333, 0.5, 0.1232], ["N", 0.0, 0.8333, 0.1232], ["N", 1.0, 0.3333, 0.1232], ["Ga", 0.1667, 0.6667, 0.1646], ["Ga", 0.3333, 1.0, 0.1646], ["Ga", 0.1667, 0.1667, 0.1646], ["Ga", 0.3333, 0.5, 0.1646], ["Ga", 0.5, 0.8333, 0.1646], ["Ga", 0.5, 0.3333, 0.1646], ["Ga", 0.6667, 0.6667, 0.1646], ["Ga", 0.8333, 1.0, 0.1646], ["Ga", 0.6667, 0.1667, 0.1646], ["Ga", 0.8333, 0.5, 0.1646], ["Ga", 0.0, 0.8333, 0.1646], ["Ga", 1.0, 0.3333, 0.1646], ["N", 0.0, 0.5, 0.1781], ["N", 0.1667, 0.8333, 0.1781], ["N", 0.0, 0.0, 0.1781], ["N", 0.1667, 0.3333, 0.1781], ["N", 0.3333, 0.6667, 0.1781], ["N", 0.3333, 0.1667, 0.1781], ["N", 0.5, 0.5, 0.1781], ["N", 0.6667, 0.8333, 0.1781], ["N", 0.5, 0.0, 0.1781], ["N", 0.6667, 0.3333, 0.1781], ["N", 0.8333, 0.6667, 0.1781], ["N", 0.8333, 0.1667, 0.1781], ["Ga", 0.0, 0.5, 0.2194], ["Ga", 0.1667, 0.8333, 0.2194], ["Ga", 0.0, 0.0, 0.2194], ["Ga", 0.1667, 0.3333, 0.2194], ["Ga", 0.3333, 0.6667, 0.2194], ["Ga", 0.3333, 0.1667, 0.2194], ["Ga", 0.5, 0.5, 0.2194], ["Ga", 0.6667, 0.8333, 0.2194], ["Ga", 0.5, 0.0, 0.2194], ["Ga", 0.6667, 0.3333, 0.2194], ["Ga", 0.8333, 0.6667, 0.2194], ["Ga", 0.8333, 0.1667, 0.2194], ["N", 0.1667, 0.6667, 0.2329], ["N", 0.3333, 1.0, 0.2329], ["N", 0.1667, 0.1667, 0.2329], ["N", 0.3333, 0.5, 0.2329], ["N", 0.5, 0.8333, 0.2329], ["N", 0.5, 0.3333, 0.2329], ["N", 0.6667, 0.6667, 0.2329], ["N", 0.8333, 1.0, 0.2329], ["N", 0.6667, 0.1667, 0.2329], ["N", 0.8333, 0.5, 0.2329], ["N", 0.0, 0.8333, 0.2329], ["N", 1.0, 0.3333, 0.2329], ["H", 0.3333, 1.0, 0.2545], ["H", 0.1667, 0.1667, 0.2545], ["H", 0.3333, 0.5, 0.2545], ["H", 0.5, 0.8333, 0.2545], ["H", 0.6667, 0.6667, 0.2545], ["H", 0.6667, 0.1667, 0.2545], ["H", 0.8333, 0.5, 0.2545], ["H", 0.0, 0.8333, 0.2545], ["H", 1.0, 0.3333, 0.2545], ["O", 0.9699, 0.0227, 0.7673], ["O", 0.0588, 0.6465, 0.7686], ["O", 0.86, 0.7002, 0.7644], ["Si", 0.2082, 0.9478, 0.7005], ["O", 0.6282, 0.1233, 0.8342], ["Si", 0.274, 0.7307, 0.9366], ["N", 0.14, 0.4394, 0.7675], ["O", 0.6273, 0.5711, 0.7452], ["O", 0.7019, 0.2721, 0.7538], ["O", 0.8508, 0.0913, 0.8359], ["Si", 0.2979, 0.1932, 0.7418], ["O", 0.9706, 0.0489, 0.7158], ["N", 0.071, 0.9055, 0.6781], ["O", 0.284, 0.041, 0.9168], ["N", 0.24, 0.8447, 0.9555], ["O", 0.0821, 0.1621, 0.8605], ["O", 0.0533, 0.3755, 0.8722], ["Si", 0.4851, 0.4231, 0.9113], ["N", 0.8935, 0.3669, 0.6752], ["Si", 0.0178, 0.7647, 0.6545], ["Si", 0.4433, 0.8892, 0.7892], ["Si", 0.0085, 0.1232, 0.8295], ["P", 0.1366, 0.2969, 0.8782], ["Si", 0.0375, 0.3568, 0.7941], ["O", 0.0828, 0.1515, 0.6691], ["O", 0.3827, 0.6492, 0.8737], ["O", 0.9749, 0.3316, 0.9343], ["O", 0.3941, 0.9302, 0.8182], ["P", 0.7263, 0.717, 0.7612], ["P", 0.5301, 0.4452, 0.7663], ["N", 0.1636, 0.3483, 0.6319], ["O", 0.3177, 0.8472, 0.7669], ["O", 0.3163, 0.5322, 0.7251], ["O", 0.4581, 0.5753, 0.83], ["N", 0.8206, 0.1836, 0.6322], ["Si", 0.0056, 0.4907, 0.9355], ["O", 0.6902, 0.3669, 0.959], ["N", 0.6545, 0.5078, 0.9173], ["O", 0.456, 0.6508, 0.6782], ["O", 0.5139, 0.899, 0.8642], ["O", 0.506, 0.884, 0.7173], ["P", 0.2104, 0.2676, 0.6534], ["N", 0.4848, 0.1, 0.7295], ["N", 0.2133, 0.3748, 0.962], ["O", 0.3824, 0.8167, 0.9099], ["N", 0.7224, 0.0892, 0.9663], ["O", 0.0436, 0.5079, 0.6268], ["Si", 0.9795, 0.9922, 0.6831], ["P", 0.4845, 0.8, 0.8895], ["O", 0.9115, 0.9626, 0.6263], ["O", 0.0095, 0.6376, 0.6738], ["Si", 0.789, 0.1941, 0.8271], ["O", 0.433, 0.7405, 0.7951], ["N", 0.7589, 0.8364, 0.7394], ["Si", 0.4777, 0.0076, 0.8467], ["N", 0.814, 0.8837, 0.675], ["O", 0.2927, 0.2096, 0.6375], ["O", 0.5408, 0.1742, 0.9154], ["P", 0.2631, 0.4401, 0.7526], ["O", 0.5176, 0.5188, 0.8777], ["O", 0.1472, 0.6017, 0.9195], ["Si", 0.7347, 0.1552, 0.7668], ["P", 0.0021, 0.4568, 0.8505], ["N", 0.8566, 0.7161, 0.6374], ["P", 0.0145, 0.5102, 0.6884], ["N", 0.3425, 0.6564, 0.9587], ["N", 0.1449, 0.261, 0.9085], ["O", 0.5942, 0.0885, 0.6806], ["O", 0.0411, 0.0072, 0.8172], ["O", 0.2483, 0.1047, 0.7134], ["O", 0.0196, 0.5422, 0.9671], ["P", 0.5887, 0.2627, 0.7305], ["O", 0.0242, 0.5858, 0.8628], ["O", 0.8169, 0.6302, 0.961], ["O", 0.8134, 0.0968, 0.7453], ["P", 0.1798, 0.9431, 0.9414], ["Si", 0.1769, 0.508, 0.6405], ["P", 0.3559, 0.5176, 0.952], ["Si", 0.0788, 0.2668, 0.9395], ["O", 0.5975, 0.44, 0.7926], ["N", 0.3484, 0.9527, 0.6841], ["O", 0.3885, 0.4996, 0.921], ["N", 0.4736, 0.3069, 0.7468], ["O", 0.849, 0.3348, 0.8471], ["N", 0.9762, 0.1053, 0.9573], ["Si", 0.0875, 0.0028, 0.7848], ["Si", 0.31, 0.5239, 0.6904], ["O", 0.1963, 0.0433, 0.9671], ["N", 0.6651, 0.7239, 0.7905], ["N", 0.1536, 0.842, 0.7283], ["N", 0.3373, 0.631, 0.6289], ["O", 0.4384, 0.3122, 0.9417], ["O", 0.4094, 0.2743, 0.891], ["P", 0.489, 0.999, 0.7063], ["O", 0.0363, 0.869, 0.9308], ["O", 0.4784, 0.1337, 0.9715], ["O", 0.5964, 0.016, 0.7795], ["O", 0.1408, 0.8131, 0.6312], ["P", 0.9593, 0.6862, 0.7884], ["N", 0.0952, 0.8542, 0.7841], ["Si", 0.4964, 0.638, 0.7968], ["O", 0.2383, 0.1124, 0.7719], ["P", 0.8014, 0.8309, 0.6441], ["O", 0.0886, 0.2557, 0.809], ["N", 0.3986, 0.0616, 0.8679], ["O", 0.2747, 0.3986, 0.8604], ["P", 0.8229, 0.3087, 0.6465], ["O", 0.6585, 0.361, 0.7076], ["O", 0.3008, 0.3756, 0.6776], ["P", 0.4165, 0.5392, 0.8606], ["Si", 0.468, 0.007, 0.6567], ["O", 0.6069, 0.8082, 0.9029], ["O", 0.7481, 0.8644, 0.9624], ["O", 0.4682, 0.0841, 0.6278], ["P", 0.4076, 0.1342, 0.8956], ["O", 0.0705, 0.4698, 0.8209], ["N", 0.4046, 0.4885, 0.7737], ["O", 0.4889, 0.5457, 0.9677], ["O", 0.733, 0.3674, 0.6335], ["P", 0.1662, 0.8044, 0.7581], ["Si", 0.5352, 0.2438, 0.9458], ["P", 0.8094, 0.0205, 0.9574], ["O", 0.4936, 0.8829, 0.6464], ["N", 0.6415, 0.7689, 0.6313], ["P", 0.87, 0.9928, 0.741], ["O", 0.0184, 0.5165, 0.7193], ["P", 0.7614, 0.519, 0.9382], ["Si", 0.4856, 0.7331, 0.6479], ["N", 0.8529, 0.2493, 0.7935], ["O", 0.2284, 0.2944, 0.7408], ["O", 0.8753, 0.5021, 0.9224], ["N", 0.1682, 0.5245, 0.6763]]}, "structure_after_r2scan": {"lattice_angstrom": [[9.567, 5.524, 0.0], [-9.567, 5.524, 0.0], [0.0, 0.0, 47.344]], "sites_fractional": [["Ga", 0.0012, 0.4978, 0.5893], ["Ga", 0.1582, 0.8273, 0.5931], ["Ga", 0.9824, 0.9891, 0.5905], ["Ga", 0.1581, 0.3246, 0.5917], ["Ga", 0.3292, 0.6628, 0.591], ["Ga", 0.3222, 0.1625, 0.5974], ["Ga", 0.498, 0.5009, 0.5871], ["Ga", 0.6586, 0.8276, 0.5928], ["Ga", 0.4925, 0.0057, 0.5939], ["Ga", 0.6706, 0.3322, 0.5945], ["Ga", 0.8346, 0.6666, 0.596], ["Ga", 0.8274, 0.163, 0.5928], ["N", 0.1665, 0.6673, 0.5776], ["N", 0.3227, 0.9995, 0.5804], ["N", 0.1577, 0.1573, 0.5801], ["N", 0.3283, 0.4919, 0.5771], ["N", 0.4949, 0.8362, 0.5801], ["N", 0.4965, 0.3285, 0.5831], ["N", 0.6684, 0.6638, 0.5784], ["N", 0.8195, 0.9962, 0.5774], ["N", 0.6603, 0.1661, 0.5789], ["N", 0.8323, 0.5012, 0.5799], ["N", 0.9943, 0.8286, 0.5785], ["N", 0.9954, 0.3273, 0.5773], ["Ga", 0.167, 0.6676, 0.5372], ["Ga", 0.3314, 0.9998, 0.5388], ["Ga", 0.1659, 0.1652, 0.5384], ["Ga", 0.3316, 0.4989, 0.5365], ["Ga", 0.5001, 0.8349, 0.5384], ["Ga", 0.4994, 0.3306, 0.5385], ["Ga", 0.6693, 0.668, 0.5373], ["Ga", 0.8313, 0.0002, 0.5372], ["Ga", 0.6662, 0.1662, 0.5381], ["Ga", 0.8329, 0.5012, 0.5383], ["Ga", 0.9993, 0.8321, 0.5379], ["Ga", 0.9991, 0.3318, 0.5371], ["N", 0.0, 0.5, 0.5243], ["N", 0.1667, 0.8333, 0.5243], ["N", 0.0, 0.0, 0.5243], ["N", 0.1667, 0.3333, 0.5243], ["N", 0.3333, 0.6667, 0.5243], ["N", 0.3333, 0.1667, 0.5243], ["N", 0.5, 0.5, 0.5243], ["N", 0.6667, 0.8333, 0.5243], ["N", 0.5, 0.0, 0.5243], ["N", 0.6667, 0.3333, 0.5243], ["N", 0.8333, 0.6667, 0.5243], ["N", 0.8333, 0.1667, 0.5243], ["Ga", 0.0, 0.5, 0.4829], ["Ga", 0.1667, 0.8333, 0.4829], ["Ga", 0.0, 0.0, 0.4829], ["Ga", 0.1667, 0.3333, 0.4829], ["Ga", 0.3333, 0.6667, 0.4829], ["Ga", 0.3333, 0.1667, 0.4829], ["Ga", 0.5, 0.5, 0.4829], ["Ga", 0.6667, 0.8333, 0.4829], ["Ga", 0.5, 0.0, 0.4829], ["Ga", 0.6667, 0.3333, 0.4829], ["Ga", 0.8333, 0.6667, 0.4829], ["Ga", 0.8333, 0.1667, 0.4829], ["N", 0.1667, 0.6667, 0.4694], ["N", 0.3333, 1.0, 0.4694], ["N", 0.1667, 0.1667, 0.4694], ["N", 0.3333, 0.5, 0.4694], ["N", 0.5, 0.8333, 0.4694], ["N", 0.5, 0.3333, 0.4694], ["N", 0.6667, 0.6667, 0.4694], ["N", 0.8333, 1.0, 0.4694], ["N", 0.6667, 0.1667, 0.4694], ["N", 0.8333, 0.5, 0.4694], ["N", 0.0, 0.8333, 0.4694], ["N", 1.0, 0.3333, 0.4694], ["Ga", 0.1667, 0.6667, 0.4281], ["Ga", 0.3333, 1.0, 0.4281], ["Ga", 0.1667, 0.1667, 0.4281], ["Ga", 0.3333, 0.5, 0.4281], ["Ga", 0.5, 0.8333, 0.4281], ["Ga", 0.5, 0.3333, 0.4281], ["Ga", 0.6667, 0.6667, 0.4281], ["Ga", 0.8333, 1.0, 0.4281], ["Ga", 0.6667, 0.1667, 0.4281], ["Ga", 0.8333, 0.5, 0.4281], ["Ga", 0.0, 0.8333, 0.4281], ["Ga", 1.0, 0.3333, 0.4281], ["N", 0.0, 0.5, 0.4145], ["N", 0.1667, 0.8333, 0.4145], ["N", 0.0, 0.0, 0.4145], ["N", 0.1667, 0.3333, 0.4145], ["N", 0.3333, 0.6667, 0.4145], ["N", 0.3333, 0.1667, 0.4145], ["N", 0.5, 0.5, 0.4145], ["N", 0.6667, 0.8333, 0.4145], ["N", 0.5, 0.0, 0.4145], ["N", 0.6667, 0.3333, 0.4145], ["N", 0.8333, 0.6667, 0.4145], ["N", 0.8333, 0.1667, 0.4145], ["Ga", 0.0, 0.5, 0.3732], ["Ga", 0.1667, 0.8333, 0.3732], ["Ga", 0.0, 0.0, 0.3732], ["Ga", 0.1667, 0.3333, 0.3732], ["Ga", 0.3333, 0.6667, 0.3732], ["Ga", 0.3333, 0.1667, 0.3732], ["Ga", 0.5, 0.5, 0.3732], ["Ga", 0.6667, 0.8333, 0.3732], ["Ga", 0.5, 0.0, 0.3732], ["Ga", 0.6667, 0.3333, 0.3732], ["Ga", 0.8333, 0.6667, 0.3732], ["Ga", 0.8333, 0.1667, 0.3732], ["N", 0.1667, 0.6667, 0.3597], ["N", 0.3333, 1.0, 0.3597], ["N", 0.1667, 0.1667, 0.3597], ["N", 0.3333, 0.5, 0.3597], ["N", 0.5, 0.8333, 0.3597], ["N", 0.5, 0.3333, 0.3597], ["N", 0.6667, 0.6667, 0.3597], ["N", 0.8333, 1.0, 0.3597], ["N", 0.6667, 0.1667, 0.3597], ["N", 0.8333, 0.5, 0.3597], ["N", 0.0, 0.8333, 0.3597], ["N", 1.0, 0.3333, 0.3597], ["H", 0.3333, 1.0, 0.3381], ["H", 0.1667, 0.1667, 0.3381], ["H", 0.3333, 0.5, 0.3381], ["H", 0.5, 0.8333, 0.3381], ["H", 0.6667, 0.6667, 0.3381], ["H", 0.6667, 0.1667, 0.3381], ["H", 0.8333, 0.5, 0.3381], ["H", 0.0, 0.8333, 0.3381], ["H", 1.0, 0.3333, 0.3381], ["Ga", 0.0051, 0.5012, 0.0036], ["Ga", 0.1793, 0.8312, 0.9968], ["Ga", 0.0175, 0.013, 0.9951], ["Ga", 0.1751, 0.3384, 0.0013], ["Ga", 0.3391, 0.6694, 0.9996], ["Ga", 0.3345, 0.1509, 0.9976], ["Ga", 0.5008, 0.5015, 0.0042], ["Ga", 0.6752, 0.8337, 0.0013], ["Ga", 0.5133, 0.0154, 0.9982], ["Ga", 0.6711, 0.3382, 0.002], ["Ga", 0.8383, 0.6663, 0.9992], ["Ga", 0.8288, 0.1658, 0.0018], ["N", 0.1746, 0.6692, 0.0143], ["N", 0.3364, 0.992, 0.0145], ["N", 0.1763, 0.1711, 0.0129], ["N", 0.3357, 0.5056, 0.016], ["N", 0.5082, 0.8405, 0.0113], ["N", 0.499, 0.331, 0.0126], ["N", 0.6738, 0.6678, 0.0141], ["N", 0.8435, 0.0021, 0.0141], ["N", 0.6705, 0.1752, 0.0157], ["N", 0.8364, 0.5023, 0.0147], ["N", 0.0075, 0.8364, 0.0094], ["N", 0.0015, 0.33, 0.0134], ["Ga", 0.169, 0.6691, 0.0549], ["Ga", 0.3332, 0.9985, 0.0545], ["Ga", 0.1674, 0.1661, 0.054], ["Ga", 0.3326, 0.5009, 0.056], ["Ga", 0.5007, 0.835, 0.0538], ["Ga", 0.4985, 0.3312, 0.0546], ["Ga", 0.6687, 0.6677, 0.0552], ["Ga", 0.8359, 0.0004, 0.0547], ["Ga", 0.6663, 0.1669, 0.0559], ["Ga", 0.8331, 0.5006, 0.0555], ["Ga", 0.002, 0.835, 0.0528], ["Ga", 0.0001, 0.3322, 0.055], ["N", 0.0, 0.5, 0.0684], ["N", 0.1667, 0.8333, 0.0684], ["N", 0.0, 0.0, 0.0684], ["N", 0.1667, 0.3333, 0.0684], ["N", 0.3333, 0.6667, 0.0684], ["N", 0.3333, 0.1667, 0.0684], ["N", 0.5, 0.5, 0.0684], ["N", 0.6667, 0.8333, 0.0684], ["N", 0.5, 0.0, 0.0684], ["N", 0.6667, 0.3333, 0.0684], ["N", 0.8333, 0.6667, 0.0684], ["N", 0.8333, 0.1667, 0.0684], ["Ga", 0.0, 0.5, 0.1097], ["Ga", 0.1667, 0.8333, 0.1097], ["Ga", 0.0, 0.0, 0.1097], ["Ga", 0.1667, 0.3333, 0.1097], ["Ga", 0.3333, 0.6667, 0.1097], ["Ga", 0.3333, 0.1667, 0.1097], ["Ga", 0.5, 0.5, 0.1097], ["Ga", 0.6667, 0.8333, 0.1097], ["Ga", 0.5, 0.0, 0.1097], ["Ga", 0.6667, 0.3333, 0.1097], ["Ga", 0.8333, 0.6667, 0.1097], ["Ga", 0.8333, 0.1667, 0.1097], ["N", 0.1667, 0.6667, 0.1232], ["N", 0.3333, 1.0, 0.1232], ["N", 0.1667, 0.1667, 0.1232], ["N", 0.3333, 0.5, 0.1232], ["N", 0.5, 0.8333, 0.1232], ["N", 0.5, 0.3333, 0.1232], ["N", 0.6667, 0.6667, 0.1232], ["N", 0.8333, 1.0, 0.1232], ["N", 0.6667, 0.1667, 0.1232], ["N", 0.8333, 0.5, 0.1232], ["N", 0.0, 0.8333, 0.1232], ["N", 1.0, 0.3333, 0.1232], ["Ga", 0.1667, 0.6667, 0.1646], ["Ga", 0.3333, 1.0, 0.1646], ["Ga", 0.1667, 0.1667, 0.1646], ["Ga", 0.3333, 0.5, 0.1646], ["Ga", 0.5, 0.8333, 0.1646], ["Ga", 0.5, 0.3333, 0.1646], ["Ga", 0.6667, 0.6667, 0.1646], ["Ga", 0.8333, 1.0, 0.1646], ["Ga", 0.6667, 0.1667, 0.1646], ["Ga", 0.8333, 0.5, 0.1646], ["Ga", 0.0, 0.8333, 0.1646], ["Ga", 1.0, 0.3333, 0.1646], ["N", 0.0, 0.5, 0.1781], ["N", 0.1667, 0.8333, 0.1781], ["N", 0.0, 0.0, 0.1781], ["N", 0.1667, 0.3333, 0.1781], ["N", 0.3333, 0.6667, 0.1781], ["N", 0.3333, 0.1667, 0.1781], ["N", 0.5, 0.5, 0.1781], ["N", 0.6667, 0.8333, 0.1781], ["N", 0.5, 0.0, 0.1781], ["N", 0.6667, 0.3333, 0.1781], ["N", 0.8333, 0.6667, 0.1781], ["N", 0.8333, 0.1667, 0.1781], ["Ga", 0.0, 0.5, 0.2194], ["Ga", 0.1667, 0.8333, 0.2194], ["Ga", 0.0, 0.0, 0.2194], ["Ga", 0.1667, 0.3333, 0.2194], ["Ga", 0.3333, 0.6667, 0.2194], ["Ga", 0.3333, 0.1667, 0.2194], ["Ga", 0.5, 0.5, 0.2194], ["Ga", 0.6667, 0.8333, 0.2194], ["Ga", 0.5, 0.0, 0.2194], ["Ga", 0.6667, 0.3333, 0.2194], ["Ga", 0.8333, 0.6667, 0.2194], ["Ga", 0.8333, 0.1667, 0.2194], ["N", 0.1667, 0.6667, 0.2329], ["N", 0.3333, 1.0, 0.2329], ["N", 0.1667, 0.1667, 0.2329], ["N", 0.3333, 0.5, 0.2329], ["N", 0.5, 0.8333, 0.2329], ["N", 0.5, 0.3333, 0.2329], ["N", 0.6667, 0.6667, 0.2329], ["N", 0.8333, 1.0, 0.2329], ["N", 0.6667, 0.1667, 0.2329], ["N", 0.8333, 0.5, 0.2329], ["N", 0.0, 0.8333, 0.2329], ["N", 1.0, 0.3333, 0.2329], ["H", 0.3333, 1.0, 0.2545], ["H", 0.1667, 0.1667, 0.2545], ["H", 0.3333, 0.5, 0.2545], ["H", 0.5, 0.8333, 0.2545], ["H", 0.6667, 0.6667, 0.2545], ["H", 0.6667, 0.1667, 0.2545], ["H", 0.8333, 0.5, 0.2545], ["H", 0.0, 0.8333, 0.2545], ["H", 1.0, 0.3333, 0.2545], ["O", 0.9541, 0.9978, 0.7678], ["O", 0.0464, 0.6226, 0.7701], ["O", 0.8433, 0.664, 0.764], ["Si", 0.1949, 0.9222, 0.7019], ["O", 0.6189, 0.1085, 0.8334], ["Si", 0.27, 0.7229, 0.9365], ["N", 0.1256, 0.4131, 0.7667], ["O", 0.6125, 0.543, 0.7441], ["O", 0.6882, 0.2429, 0.7537], ["O", 0.8471, 0.0821, 0.8383], ["Si", 0.2832, 0.168, 0.7432], ["O", 0.9602, 0.029, 0.7164], ["N", 0.0606, 0.8861, 0.6789], ["O", 0.2797, 0.0337, 0.9167], ["N", 0.2377, 0.8383, 0.9554], ["O", 0.0879, 0.1503, 0.86], ["O", 0.0372, 0.3472, 0.8712], ["Si", 0.4809, 0.4149, 0.911], ["N", 0.8851, 0.351, 0.6755], ["Si", 0.0107, 0.7502, 0.6545], ["Si", 0.4293, 0.8656, 0.7907], ["Si", 0.0005, 0.1048, 0.8307], ["P", 0.1318, 0.2822, 0.8782], ["Si", 0.027, 0.3315, 0.794], ["O", 0.0736, 0.1324, 0.669], ["O", 0.3821, 0.6442, 0.8727], ["O", 0.9724, 0.3242, 0.9331], ["O", 0.3853, 0.9048, 0.8202], ["P", 0.7151, 0.6878, 0.76], ["P", 0.518, 0.4211, 0.7664], ["N", 0.1516, 0.3308, 0.632], ["O", 0.3026, 0.829, 0.7688], ["O", 0.3064, 0.51, 0.7253], ["O", 0.4521, 0.5589, 0.8298], ["N", 0.8161, 0.1758, 0.6318], ["Si", 0.002, 0.4827, 0.9351], ["O", 0.688, 0.3616, 0.9585], ["N", 0.6513, 0.5016, 0.9172], ["O", 0.446, 0.6302, 0.6781], ["O", 0.5207, 0.8958, 0.8657], ["O", 0.4809, 0.8476, 0.7185], ["P", 0.2002, 0.2499, 0.6532], ["N", 0.47, 0.0694, 0.7304], ["N", 0.2099, 0.368, 0.9616], ["O", 0.3787, 0.8075, 0.9097], ["N", 0.72, 0.0863, 0.9662], ["O", 0.0332, 0.4906, 0.627], ["Si", 0.9716, 0.9754, 0.6839], ["P", 0.4833, 0.7911, 0.8902], ["O", 0.8975, 0.9466, 0.6254], ["O", 0.0031, 0.6207, 0.673], ["Si", 0.7809, 0.1793, 0.8281], ["O", 0.4193, 0.7157, 0.7938], ["N", 0.7516, 0.8091, 0.7382], ["Si", 0.4725, 0.9935, 0.8477], ["N", 0.8061, 0.8712, 0.6745], ["O", 0.2827, 0.1943, 0.6369], ["O", 0.5375, 0.1664, 0.9152], ["P", 0.251, 0.4156, 0.7528], ["O", 0.5131, 0.5093, 0.8775], ["O", 0.1434, 0.5949, 0.9191], ["Si", 0.7221, 0.1277, 0.7681], ["P", 0.9962, 0.4382, 0.8502], ["N", 0.8516, 0.7044, 0.637], ["P", 0.0081, 0.4969, 0.6887], ["N", 0.3393, 0.649, 0.9584], ["N", 0.1409, 0.2484, 0.9086], ["O", 0.585, 0.0558, 0.6826], ["O", 0.0203, 0.9806, 0.8182], ["O", 0.2358, 0.0783, 0.7148], ["O", 0.0159, 0.5324, 0.9667], ["P", 0.5744, 0.2337, 0.7317], ["O", 0.0292, 0.5716, 0.862], ["O", 0.8148, 0.6245, 0.9608], ["O", 0.7945, 0.0659, 0.7455], ["P", 0.1774, 0.9369, 0.9416], ["Si", 0.1677, 0.4912, 0.6407], ["P", 0.3527, 0.51, 0.9518], ["Si", 0.0753, 0.2588, 0.9393], ["O", 0.5903, 0.4207, 0.7924], ["N", 0.3386, 0.9323, 0.6847], ["O", 0.3835, 0.4911, 0.9206], ["N", 0.4605, 0.2783, 0.7478], ["O", 0.8395, 0.3247, 0.8463], ["N", 0.9727, 0.099, 0.9575], ["Si", 0.0709, 0.9794, 0.7862], ["Si", 0.3013, 0.5042, 0.691], ["O", 0.1945, 0.0381, 0.9668], ["N", 0.6518, 0.6984, 0.7888], ["N", 0.1423, 0.8112, 0.7286], ["N", 0.3278, 0.6129, 0.6288], ["O", 0.4367, 0.3059, 0.9411], ["O", 0.406, 0.2661, 0.8906], ["P", 0.474, 0.968, 0.7073], ["O", 0.034, 0.8596, 0.9309], ["O", 0.4763, 0.1288, 0.9712], ["O", 0.5817, 0.9904, 0.78], ["O", 0.1332, 0.7986, 0.631], ["P", 0.9435, 0.6603, 0.7896], ["N", 0.075, 0.8298, 0.784], ["Si", 0.4829, 0.6143, 0.7966], ["O", 0.2217, 0.0901, 0.7732], ["P", 0.7936, 0.8158, 0.6437], ["O", 0.0785, 0.2291, 0.8081], ["N", 0.3931, 0.0504, 0.868], ["O", 0.2675, 0.3916, 0.8606], ["P", 0.8215, 0.304, 0.6458], ["O", 0.6371, 0.324, 0.7071], ["O", 0.2904, 0.3569, 0.6774], ["P", 0.411, 0.5295, 0.8608], ["Si", 0.4626, 0.9872, 0.6577], ["O", 0.6013, 0.7927, 0.904], ["O", 0.7414, 0.8593, 0.9623], ["O", 0.4709, 0.0713, 0.6295], ["P", 0.4033, 0.1255, 0.8956], ["O", 0.0627, 0.4453, 0.8205], ["N", 0.3924, 0.4635, 0.7737], ["O", 0.4854, 0.5372, 0.9672], ["O", 0.7316, 0.3605, 0.633], ["P", 0.1512, 0.7797, 0.7594], ["Si", 0.533, 0.2369, 0.9456], ["P", 0.8057, 0.016, 0.9576], ["O", 0.4809, 0.8603, 0.6465], ["N", 0.6323, 0.752, 0.6311], ["P", 0.8576, 0.9678, 0.7416], ["O", 0.0058, 0.5019, 0.7195], ["P", 0.7591, 0.5121, 0.9384], ["Si", 0.4764, 0.7127, 0.648], ["N", 0.8419, 0.2243, 0.7937], ["O", 0.2192, 0.2724, 0.74], ["O", 0.8723, 0.4961, 0.9221], ["N", 0.1593, 0.5074, 0.6768]]}, "definitions": "The barrier for holes is the channel's valence edge less the insulator's, and that for electrons is the insulator's conduction edge less the channel's. By our own rule, the glass's valence edge passes over one filled level for every 20 anions, which in oxides usually puts it 0.2 to 0.7 eV under the highest, and with nitrogen can put it further. Its conduction edge passes over up to as many empty levels that are spread over fewer than ten atoms.", "notes_on_the_results": {"why_null": "Most of this design's stacks have no gap, so charge can cross their interfaces and pin the line-up. The mean barriers are left null, as are those of each stack with no gap."}, "run_times": ["r²SCAN and HSE06 on the channel's crystal (4 atoms): 11 s on 16 vCPUs (Intel Xeon).", "melt, quench and vibrations of the glass with PET-MAD, 6 runs (118 atoms): 1,378 to 2,872 s each on 4 vCPUs (AMD EPYC, Intel Xeon).", "r²SCAN relaxation of the glass in the DFT code, 5 runs (118 atoms): 249 to 3,296 s each on 16 vCPUs (Intel Xeon).", "levels of the glass in the DFT code, once with HSE06 and twice with dielectric-dependent PBE0, 5 runs (118 atoms): 300 to 547 s each on 16 vCPUs (Intel Xeon).", "r²SCAN relaxation of the glass in the DFT code, with no result: 556 s on 16 vCPUs (Intel Xeon).", "melt and quench of the insulator on the channel with PET-MAD, 10 runs (300 atoms): 819 to 1,888 s each on 16 vCPUs (AMD EPYC, Intel Xeon).", "r²SCAN relaxation of the stack in the DFT code, 10 runs (390 atoms): 415 to 1,320 s each on 16 vCPUs (Intel Xeon)."]}